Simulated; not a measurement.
{"formula": "Ca5(PO4)3F", "space_group": "P6_3/m", "property": "elastic stiffness", "method": {"name": "r²SCAN, from the stresses under strains of about 1% with the atoms relaxed, at 0 K", "program": "dft", "known_error": "In our tests of r²SCAN on semiconductors and insulators without moments, the bulk modulus was typically 6% from the measured one (167 crystals), and the shear modulus 4%, mostly too high (57)."}, "notes": ["The constants are the independent ones, in Voigt's notation, with x along a and y in the plane of a and b.", "The first three moduli are a polycrystal's, as Hill's means of Reuss's and Voigt's bounds, and they give the sound speeds and the Debye temperature. The hydrostatic bulk modulus is a single crystal's, in the limit of zero pressure. The minimum conductivity is Cahill's estimate of what vibrations alone would carry in the same solid fully disordered, at high temperature, and isn't the crystal's.", "An elastically stable crystal can still have unstable vibrations.", "The remaining notes are on the crystal's structure and ground state.", "The gap in r²SCAN is typically 20 to 30% too narrow, by our tests."], "values": {"bulk_modulus_GPa": 94.8, "shear_modulus_GPa": 44.7, "young_modulus_GPa": 116, "poisson_ratio": 0.3, "elastically_stable": true, "elastic_constants_GPa": {"C11": 152, "C12": 49.2, "C13": 67.0, "C33": 193, "C44": 35.6}, "density_g_per_cm3": 3.21, "hydrostatic_bulk_modulus_GPa": 93.6, "bulk_modulus_bounds_GPa": [93.6, 96.0], "shear_modulus_bounds_GPa": [43.8, 45.5], "universal_anisotropy_index": 0.22, "bulk_over_shear_modulus": 2.12, "young_moduli_along_x_y_z_GPa": [124, 124, 149], "linear_compressibilities_along_x_y_z_per_TPa": [4.22, 4.22, 2.25], "longitudinal_sound_speed_km_per_s": 6.93, "transverse_sound_speed_km_per_s": 3.73, "mean_sound_speed_km_per_s": 4.16, "debye_temperature_K": 535, "minimum_lattice_thermal_conductivity_W_per_m_K": 1.5}, "measured": ["The measured hardness is 4.9 GPa, a Knoop hardness, under a load of 200 g, by diamond indentation, on a single crystal (Hopkins et al., Technical Report AFAL-TR-70-249, 1970).", "The measured Debye temperature is 550 K, fitted between 7 and 20 K, from the low-temperature heat capacity, on a single crystal (Hopkins et al., Technical Report AFAL-TR-70-249, 1970).", "The measured elastic constants are C₁₁ = 152 GPa, C₁₂ = 50 GPa, C₁₃ = 63.1 GPa, C₃₃ = 185.7 GPa and C₄₄ = 42.8 GPa, by ultrasound, on a single crystal (Sha et al., Journal of Applied Physics, 1994).", "A hardness depends on the load, and on the sample's defects and grain size.", "Crystals usually soften as they warm, so a modulus that is measured at room temperature tends to lie below the true one at 0 K.", "Measured: C11 150.5 GPa (fluoroapatite, single crystal).", "Measured: C11 143.4 GPa (fluorapatite, single crystal, 298 K, natural crystal, ultrasonic pulse superposition).", "Measured: C11 143.4 GPa (fluorapatite, single crystal, 298 K).", "Measured: C12 46 GPa (fluorapatite, 298 K).", "Measured: C12 44.5 GPa (fluorapatite, single crystal, 298 K, natural crystal, ultrasonic pulse superposition).", "Measured: C12 45 GPa (apatite).", "Measured: C13 56 GPa (fluorapatite, 298 K).", "Measured: C13 57.5 GPa (fluorapatite, sonic velocity).", "Measured: C33 180.5 GPa (fluorapatite, single crystal, 298 K, natural crystal, ultrasonic pulse superposition).", "Measured: C33 177 GPa (fluorapatite, 298 K).", "Measured: C44 41.5 GPa (fluorapatite, sonic velocity).", "Measured: C44 44.3 GPa (apatite).", "Measured: Poisson's ratio 0.27 (fluorapatite, isotropic polycrystal average).", "Measured: Poisson's ratio 0.28 (apatite, powder, natural mineral, isotropic compact, extrapolated from high pressure to full density, ultrasonic wave propagation).", "Measured: Young's modulus 119 GPa (ceramic).", "Measured: Young's modulus 120 GPa (apatite, powder, natural mineral, isotropic compact, extrapolated from high pressure to full density, ultrasonic wave propagation).", "Measured: Young's modulus 120 GPa (single crystal).", "Measured: bulk modulus 94 GPa (fluorapatite, mineral, ultrasonic).", "Measured: bulk modulus 94 GPa (apatite, powder, natural mineral, isotropic compact, extrapolated from high pressure to full density, ultrasonic wave propagation).", "Measured: density 3.2 g/cm³ (fluorapatite, specific gravity).", "Measured: density 3.2 g/cm³ (fluorapatite, 298 K).", "Measured: density 3.2007 g/cm³ (fluorapatite, hexagonal, X-ray).", "Measured: longitudinal speed of sound 6.8 km/s (fluorapatite, isotropic polycrystalline average).", "Measured: longitudinal speed of sound 6.8 km/s (fluorapatite).", "Measured: longitudinal speed of sound 6.8 km/s (fluorapatite, isotropic polycrystal average).", "Measured: shear modulus 46.4 GPa (fluorapatite, mineral, ultrasonic).", "Measured: shear modulus 46.6 GPa (fluorapatite).", "Measured: shear modulus 46.4 GPa (apatite, powder, natural mineral, isotropic compact, extrapolated from high pressure to full density, ultrasonic wave propagation).", "Measured: transverse speed of sound 3.81 km/s (fluorapatite, isotropic polycrystal average).", "Measured: transverse speed of sound 3.81 km/s (fluorapatite, isotropic polycrystalline average).", "Measured: transverse speed of sound 3.81 km/s (fluorapatite)."], "structure": {"cell": {"a": 9.365, "c": 6.869}, "sites": [["Ca", "4f", "1/3", "2/3", 0.0009], ["Ca", "6h", 0.0053, 0.2478, 0.25], ["P", "6h", 0.3986, 0.3686, 0.25], ["O", "6h", 0.1576, 0.6727, 0.25], ["O", "6h", 0.5333, 0.1225, 0.25], ["O", "12i", 0.0856, 0.3415, 0.5696], ["F", "2a", 0, 0, 0.25]], "relaxed_in": "r²SCAN", "starting_structure": "a measured one from the Crystallography Open Database"}, "ground_state": {"method": "r²SCAN", "program": "dft", "energy_above_hull_meV_per_atom": 0, "magnetic_order": "none"}, "run_times": {"this_property": ["r²SCAN relaxation in a fixed cell for the elastic constants, 5 runs (42 atoms, 45 k-points): from 14 s (2 steps) to 46 s (6 steps) on 16 vCPUs, summing to 2.7 min."]}}